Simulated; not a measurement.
{"formula": "TiMnRhAl", "space_group": "I-4m2", "property": "magnetic ordering temperature, exchange couplings and magnons", "method": {"name": "r²SCAN linear response, with a classical Monte Carlo", "program": "The DFT code and UppASD 6.0.2"}, "notes": ["These values belong to the calculated collinear order, which may well not be the real one, and another order would have others.", "The spins are turned slightly, with all the electrons free to relax, and the energy is mapped on E = −Σ J e·e over pairs of unit vectors, so a positive J favours parallel spins.", "The magnons are from linear spin-wave theory without anisotropy.", "The Curie–Weiss temperature is much rougher than an ordering temperature, and can have the wrong sign where couplings compete.", "A coupling's neighbours are the number of such pairs that an atom of its first site has, on average.", "With the same couplings, quantum spins S would have mean-field and Curie–Weiss temperatures (S + 1)/S times as large as these classical ones.", "The remaining notes are on the crystal's structure and ground state.", "r²SCAN can choose the wrong magnetic order, or give one to a crystal that really has none."], "caution": "Some of these results are doubtful; see the notes after them.", "values": {"neel_temperature_K": 444, "mean_field_temperature_K": 584, "curie_weiss_temperature_K": -674, "model_keeps_the_order": true, "magnon_bandwidth_meV": 107, "fastest_magnon_speed_km_per_s": 41, "slowest_magnon_speed_km_per_s": 34, "mean_spins_with_what_they_induce_μB": {"Mn": 3.85}, "chief_couplings": [{"pair": "Mn–Mn", "distance_Å": 4.29, "neighbours": 8, "spins": "half opposed", "J_meV": -15.9}, {"pair": "Mn–Mn", "distance_Å": 4.41, "neighbours": 4, "spins": "opposed", "J_meV": -15.7}, {"pair": "Mn–Mn", "distance_Å": 5.89, "neighbours": 2, "spins": "opposed", "J_meV": -11.8}, {"pair": "Mn–Mn", "distance_Å": 6.24, "neighbours": 4, "spins": "parallel", "J_meV": 12.0}, {"pair": "Mn–Mn", "distance_Å": 7.36, "neighbours": 8, "spins": "parallel", "J_meV": 1.3}, {"pair": "Mn–Mn", "distance_Å": 7.57, "neighbours": 8, "spins": "parallel", "J_meV": -1.4}, {"pair": "Mn–Mn", "distance_Å": 7.57, "neighbours": 8, "spins": "opposed", "J_meV": -0.3}, {"pair": "Mn–Mn", "distance_Å": 9.37, "neighbours": 4, "spins": "opposed", "J_meV": 1.5}, {"pair": "Mn–Mn", "distance_Å": 9.37, "neighbours": 4, "spins": "parallel", "J_meV": 0.5}]}, "structure": {"cell": {"a": 4.413, "c": 5.89}, "sites": [["Ti", "2a", 0, 0, 0], ["Mn", "2c", 0, 0.5, 0.25], ["Rh", "2d", 0, 0.5, 0.75], ["Al", "2b", 0, 0, 0.5]], "relaxed_in": "r²SCAN", "starting_structure": "a calculated one from the Open Quantum Materials Database"}, "ground_state": {"method": "r²SCAN", "program": "dft", "energy_above_hull_meV_per_atom": 27, "magnetic_order": "antiferromagnetic", "kind_of_order_is_decided_in_this_method": null}, "notes_on_the_results": {"notes": ["In this calculation it is an insulator, with a gap of 0.16 eV. That is judged on a k-mesh, between whose points so narrow a gap may close.", "All of one atom's couplings add up to: Mn +153 meV. In such a sum each counts as positive where it favours this order. The model fades them out between 7 and 14 Å, and each sum is of the faded ones, though the chief couplings are given whole. In the model, parallel spins lie 163 meV per spin above this order, with the structure held.", "In the model this order is stable against every small turn, so no spiral, canting or other order lies lower.", "Couplings that oppose this order cancel 34% of those that favour it. The Monte Carlo's figure is sensitive to errors in that share.", "The response is on a k-mesh of 147 points, with a smearing of 0.05 eV. The DFT code warned that this smearing is too wide for a gap on that mesh, so the couplings may be far from those at 0 K.", "For Cr, Mn, Fe and Ni, r²SCAN's couplings are usually too strong (judging by Alaei et al., arXiv:2504.15764). Classical spins order too low, which partly hides that in the temperature.", "The remaining notes are on the crystal's structure and ground state.", "Whether the kind of order is decided isn't given, since it didn't pass our checks.", "The crystal's relaxation began in space group F-43m with 4 atoms in the primitive cell, and didn't keep that symmetry.", "Calculated moments can open a gap as narrow as this crystal's in one that is really a metal, as r²SCAN's do in TaSe₂, though a real gap may also be wider."]}, "run_times": {"this_property": ["r²SCAN single point (16 atoms, 75 k-points, spin-polarised, light settings): 14 s on 4 vCPUs (AMD EPYC).", "r²SCAN single point with exchange couplings (16 atoms, 147 k-points, spin-polarised): 9.4 min on 16 vCPUs (Intel Xeon).", "UppASD, classical Heisenberg Monte Carlo temperature scan with the model's ground state and spin waves (4 spins and 400 couplings per cell, supercells of some thousands of spins): 2.2 min on 2 vCPUs (AMD EPYC).", "Together these used 2.6 vCPU-hours."]}}